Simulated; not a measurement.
{"property": "XPS core-level shifts at a defect", "host": "SiGe, ordered as zinc blende (the real alloy is random)", "formula": "SiGe", "space_group": "F-43m", "defect": "Sn on a site of Ge next to an interstitial F", "symbol": "Sn_Ge–F_i(-1)", "charge": -1, "series": ["Core-level shifts of F in SiGe, ordered as zinc blende (the real alloy is random)", "Core-level shifts of Sn in SiGe, ordered as zinc blende (the real alloy is random)", "Core-level shifts of the host's atoms around a guest on a site of Ge next to an interstitial F in SiGe, ordered as zinc blende (the real alloy is random)"], "method": "Every value is calculated by DFT, and not measured, in the plane-wave PAW program VASP 6.6.1. The cell has 216 sites, on a lattice from r²SCAN in our DFT code, with one mean-value k-point, a cutoff of 410 eV, a finer grid for the density than usual and the PAW files F, Ge_GW, Si_GW and Sn_d. The start is the lowest state of this charge in an earlier search of many sites, shapes and spins, in r²SCAN and HSE06. Its relaxation is in the meta-GGA r²SCAN, as a closed shell. That state's bonds, charges and core levels are used to choose at most three atoms, within 5.5 Å of the defect. On that structure, r²SCAN, the screened hybrid HSE06 and the GGA PBEsol give each one's binding energy as the difference of two total energies (ΔSCF), without and with a whole core hole. Its electron leaves the cell, the valence electrons relax, and the atoms and the other core electrons are held. The hole has no spin, and there is no spin–orbit coupling. Such an energy holds a constant of the PAW file, so only its shift is given, from a reference in the same supercell. Our own code aligns each cell with the perfect one by its far atoms' core levels, and takes out the potential of a charged defect's images, as Kumagai and Oba's point charges (Phys. Rev. B 89, 195205) in the crystal's calculated static permittivity. Bader charges are from critic2, with the smooth valence density summed in the whole density's basins, so they can differ from all-electron ones. The warm-ups start from neutral atoms' density, which in a charged cell draws a harmless warning from VASP's mixer (BRMIX).", "definitions": "A positive shift is to a higher binding energy. It's that between two peaks of one sample, with one Fermi level, in the limit of few defects. A defect that moves the Fermi level also moves all the peaks together, which isn't counted. A charged defect's own potential is counted, with no screening by free carriers or by a nearby defect of the other sign. The initial-state part is from the Kohn–Sham core level in the ground state, and the screening part is the rest, which is negative where the electrons screen the hole better than at the reference. The final state is the one that an SCF with a closed shell reached, and there are no satellites, widths or intensities. Few atoms lie beside a dilute defect, so a shift doesn't show that its peak could be seen. A small v is a vacancy.", "lab_check": "This method missed its lab check, whose mark was a mean miss of 25%. On 36 shifts of a host's atom with one or two known bonds changed, r²SCAN's mean miss was 0.63 eV, or 56% of the measured shifts' mean size (59% in HSE06 and 52% in PBEsol). Of the 34 that were measured at 0.3 eV or more, it gave 33 the right sign and 1 almost no shift, but it gave the smaller shift of Si–H in silicon the wrong sign. All are lines of O, C, Si, Ge or As, so no metal's line was checked, and none was measured at a lone defect in a bulk crystal. They are of the same bond at a surface, at an interface or in a film, where its strain, screening and charge differ. Our shift was too large in 13 of the 14 where our defect was charged (mostly O–H), and too small in 15 of the 22 where it was neutral. On 6 shifts between two forms of a guest, mostly in heavily doped or implanted samples, r²SCAN's mean miss was 2.55 eV (89%), with every sign right. Most of that miss is from two shifts in SiO₂ between forms of opposite charge, which it made about 2.5 times too large.", "known_error": "In our tests in r²SCAN, a cell about twice as large moved 35 shifts at 16 charged defects by a mean 0.02 eV (1.5% of their mean size) and at most 0.08, and 12 shifts at 6 neutral ones by a mean 0.04 eV (6%) and at most 0.15, at a deep defect in silicon. A cutoff of 600 eV with harder PAW files for the light elements moved 20 shifts by a mean 0.01 eV (0.7%). Like atoms' core levels in the perfect cells differ by up to 0.04 eV, and mostly by under 0.01, so a shift of under 0.1 eV means little. Searching 61 defects again, with three times the random moves, found a lower state at 7 of their 183 stable charges (4%).", "notes": ["Of the reference Sn_Ge(0): In the search for starts, the same atoms had a lower state as another defect, so this one is metastable.", "With one k-point, atoms that should be alike beside a deep defect in silicon can differ in their places and shifts, and the most shifted of them is the one given. This host's narrow gap probably gives it the same error.", "In our tests on a few gas molecules, the frozen core of this PAW file for Si made Si 2p shifts about 10% larger than all-electron ΔSCF's in PySCF with bonds to F or Cl, and about 20% with bonds to O."], "lines": [{"line": "F 1s", "atom": "F1", "which": "the defect's own F", "neighbours_in_r²SCAN": "1 Si at 1.80 Å", "against": "the line of F_i(-1) in the same crystal", "shift_eV": {"r²SCAN": 0.23, "HSE06": 0.23, "PBEsol": 0.22}, "agreement_between_methods": "The three methods agree on the sign. They span 0.01 eV, or 4% of their mean size.", "parts_in_r²SCAN_eV": {"initial_state": 0.18, "screening": 0.05}, "alignment_and_images_included_in_r²SCAN_eV": 0.04, "reference_sites_in_r²SCAN": [{"neighbours": "1 Si at 1.85 Å", "Bader_charge_e": -0.93}]}, {"line": "Sn 3d", "atom": "Sn2", "which": "the defect's own Sn", "neighbours_in_r²SCAN": "4 Si at 2.55 to 2.63 Å", "against": "the line of Sn_Ge(0) in the same crystal", "shift_eV": {"r²SCAN": -0.58, "HSE06": -0.59, "PBEsol": -0.53}, "agreement_between_methods": "The three methods agree on the sign. They span 0.06 eV, or 11% of their mean size.", "parts_in_r²SCAN_eV": {"initial_state": -0.54, "screening": -0.04}, "alignment_and_images_included_in_r²SCAN_eV": -0.17, "reference_sites_in_r²SCAN": [{"neighbours": "4 Si at 2.54 Å"}]}, {"line": "Si 2p", "atom": "Si3", "which": "the Si whose bonds the defect changes most, or one of several such, which is on or near a site of its own, 1.8 Å from the nearest part of the defect", "neighbours_in_r²SCAN": "1 F at 1.80 Å, 3 Ge at 2.40 Å and 1 Sn at 2.63 Å", "against": "the line of Si in the perfect crystal", "agreement_between_methods": "The three methods agree that it's within 0.1 eV of zero. They span 0.01 eV.", "parts_in_r²SCAN_eV": {"initial_state": -0.08, "screening": 0.07}, "alignment_and_images_included_in_r²SCAN_eV": -0.14, "reference_sites_in_r²SCAN": [{"neighbours": "4 Ge at 2.40 Å", "Bader_charge_e": 0.35}]}], "structure_in_r²SCAN": {"shape": "One F lies between the sites, with 1 Si at 1.80 Å. One Sn lies on a 4-fold site of Ge, with 4 Si at 2.55 to 2.63 Å. Those two atoms are 4.43 Å apart.", "largest_force_eV_per_Å": 0.02, "triplet_above_the_closed_shell_at_this_structure_and_k_point_eV": 1.1, "nearest_and_most_shifted_atoms": {"columns": "atom, x, y and z (Å from the defect's middle), and initial-state shift (eV; F 1s, Ge 2p, Si 2p and Sn 3d) from its own site in the perfect crystal, or for one of the defect's own atoms from its reference. The initial-state shifts of Ge are rough here, with the d shell frozen, which has moved them by up to 0.6 eV, or more than their size", "rows": ["F1 -1.280 1.280 -1.280 +0.18", "Sn2 1.280 -1.280 1.280 -0.54", "Si3 -0.238 0.238 -0.238 -0.08", "Si4 -2.798 2.798 0.030 -0.30", "Si5 -2.798 -0.030 -2.798 -0.30", "Si6 0.030 2.798 -2.798 -0.30", "Si7 2.819 -2.818 -0.054 -0.42", "Si8 -0.054 -2.818 2.819 -0.42", "Si9 2.819 0.054 2.819 -0.42", "Ge10 -1.426 1.427 1.475 -0.53", "Ge11 -1.426 -1.475 -1.427 -0.53", "Ge12 1.475 1.427 -1.427 -0.53", "Ge13 -4.168 1.384 -1.384 -0.28", "Ge14 -1.384 4.169 -1.384 -0.28", "Ge15 -1.384 1.384 -4.168 -0.28", "Ge16 1.404 -4.192 -1.407 -0.23", "Ge17 -4.182 4.182 1.388 -0.34", "Ge18 -4.182 -1.388 -4.182 -0.34"]}, "references": {"F_i(-1)": "One F lies between the sites, with 1 Si at 1.85 Å.", "Sn_Ge(0)": "One Sn lies on a 4-fold site of Ge, with 4 Si at 2.54 Å."}, "primitive_cell_Å": ["2.7734 -2.7734 0.0000", "-2.7734 0.0000 -2.7734", "2.7734 2.7734 0.0000"], "supercell_matrix": [[3, 6, 3], [3, 0, 3], [3, 0, -3]], "nearest_image_Å": 16.6}, "run_times": ["r²SCAN relaxation in VASP, with core levels and a triplet's single point, 3 runs (216 to 217 atoms): 1,341 to 2,379 s each on 16 vCPUs (AMD EPYC).", "r²SCAN relaxation of the perfect cell in VASP, with core levels (216 atoms): 697 s on 16 vCPUs (AMD EPYC).", "r²SCAN single point in VASP, and its Bader charges in critic2, 4 runs (216 to 217 atoms): 657 to 3,479 s each on 16 vCPUs (AMD EPYC).", "r²SCAN single points without a core hole and with each, in VASP, from a semilocal warm-up, 5 runs (216 to 217 atoms): 925 to 4,854 s each on 16 vCPUs (AMD EPYC, Intel Xeon).", "HSE06 single point without a core hole, in VASP, from a semilocal warm-up, 5 runs (216 to 217 atoms): 1,631 to 5,709 s each on 16 vCPUs (AMD EPYC, Intel Xeon).", "HSE06 single point with a core hole, in VASP, from a semilocal warm-up, 7 runs (216 to 217 atoms): 1,502 to 3,044 s each on 16 vCPUs (AMD EPYC, Intel Xeon).", "PBEsol single points without a core hole and with each, in VASP, from a semilocal warm-up, 5 runs (216 to 217 atoms): 280 to 992 s each on 16 vCPUs (AMD EPYC, Intel Xeon).", "PBEsol single point without a core hole, in VASP, from a semilocal warm-up (216 atoms): 227 s on 16 vCPUs (Intel Xeon)."]}